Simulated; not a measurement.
{"material": "amorphous SrTiO₃", "defect": "holes trapped by the film itself, singly and as a closed-shell pair", "method": "These results are calculated by density functional theory, in the hybrid HSE06 unless a key names another functional. The film is modelled by 6 periodic cells, with no surface, which were chosen from 8 for a low energy and a wide gap. First the learned potential PET-MAD-S 1.6 quenched them from the melt at about 60 K/ps, with springs to keep hot anions from pairing. r²SCAN then aged each by keeping whichever of over 100 local disturbances lowered it, and r²SCAN+rVV10 relaxed it to zero stress. Plain r²SCAN then relaxed its atoms once more. Each site is one cell, with the deepest trap that was found in it at each charge. A pair can lie elsewhere than a single carrier, or switch several bonds, so U needn't be one trap's. Our plane-wave PAW DFT code relaxed each charge at fixed volume and spin, first in r²SCAN (500 eV) from distorted starts and from the neighbouring charges' structures, and then in HSE06 (450 eV) from the best of those, at Γ. Spin–orbit coupling and zero-point motion are left out. Charged cells have Kumagai and Oba's correction, and vertical levels that of Gake et al., both in our own code, with the film's dielectric constants from perturbation theory in r²SCAN, at Γ in one to three of its cells.", "known_error": "In our tests, mostly on vacancies, H and main-group guests in oxides and nitrides, a site's thermodynamic level in HSE06 moved by 0.05 eV in VASP at the same structures (root mean square), by 0.2 in a cell four times as large, and by 0.2 with 60% more starts, which moved a mean of six sites by 0.1. Most hardly moved, and a few by 1 eV or more. Those starts moved HSE06's vertical levels by 0.4 eV, and formation energies in both HSE06 and r²SCAN by 0.2, apart from two sites in Si₃N₄. Where we compared them, HSE06's gaps of such cells lay from about 1.5 eV under measured ones (SiO₂ and AlN) to about 1 over (Nb₂O₅), so whether a level near an edge is in a real film's gap isn't settled.", "check_against_measurements": "In HSE06, eleven vertical levels in amorphous oxides were 0.9 eV from measured absorption, photoemission and detrapping energies (root mean square), which misses our bar of 0.6, though an absorption also has the attraction that these leave out. The error in a change was 1.2 eV, against 2.1 for predicting none. HSE06's thermodynamic levels in two silicate glasses failed against redox potentials in melts: under 80% of pairs were in order, and changes were worse than predicting none. A melt compensates each charge and these cells don't, and the errors follow the defect's charge, by about 1 eV for each unit.", "definitions": "A level is the Fermi level at which two relaxed charges are equal in energy, whatever barrier lies between them. A vertical level keeps the atoms of its first charge, and has no attraction between electron and hole. Each method's edges are its own highest filled and lowest empty levels of the same cell with nothing added. They can be tail states, and they and the film's own traps can lie on the miscoordinated atoms that a fast quench leaves. U is the level at which a charge gains an electron less that at which it loses one. A carrier counts as spread if under about half of it lies in a sphere of 15 atoms' volume. So small a cell can't hold a shallow, hydrogen-like state. A state with no unpaired electron is spin-restricted. Each method has its own state of each charge, which is the lowest that it found, except that one with a spread carrier has to be 0.7 eV lower to count. Charges that weren't tried can be lower, as the film itself can trap further carriers. A bond is any contact within 0.45 Å of the covalent radii's sum that no third atom bridges at over 80°. An atom's spin or share is that in its Voronoi cell.", "charges_tried": ["+2", "+1", "0"], "site": "1 of 6", "the_host_cells_atoms_by_number_of_bonds_in_r2scan": {"O": {"2": 1, "3": 10, "4": 48, "5": 4}, "Sr": {"5": 1, "6": 8, "7": 9, "8": 2, "9": 1}, "Ti": {"4": 3, "5": 17, "6": 1}}, "structure_before_relaxing_made_from_the_r2scan_host": {"lattice_angstrom": [[11.994, 0.197, -0.07], [0.201, 11.336, -0.005], [-0.07, -0.004, 11.372]], "positions_angstrom": {"O1": [6.09, 8.3, 1.31], "O2": [8.15, 10.13, 2.03], "O3": [11.66, 6.28, 7.57], "O4": [7.98, 3.08, 9.49], "O5": [3.28, 1.08, 1.84], "O6": [11.63, 4.36, 5.38], "O7": [2.01, 10.99, 9.02], "O8": [2.81, 3.85, 11.35], "O9": [4.29, 8.59, 3.77], "O10": [4.57, 6.21, 6.35], "O11": [7.09, 2.88, 3.78], "O12": [4.93, 10.62, 11.41], "O13": [2.31, 11.49, 6.18], "O14": [8.12, 6.04, 11.34], "O15": [1.12, 10.56, 0.79], "O16": [10.09, 4.33, 10.76], "O17": [11.24, 0.11, 7.97], "O18": [6.34, 3.1, 7.26], "O19": [0.9, 2.16, 8.48], "O20": [9.25, 8.57, 6.23], "O21": [9.56, 2.93, 4.23], "O22": [7.79, 4.93, 5.82], "O23": [4.37, 6.12, -0.12], "O24": [10.22, 0.07, 12.96], "O25": [8.97, 10.88, 7.54], "O26": [0.01, 1.77, 0.14], "O27": [7.5, 10.69, 4.61], "O28": [1.39, 10.62, 3.68], "O29": [10.06, -0.73, 5.0], "O30": [4.81, 1.34, 4.69], "O31": [5.45, 10.7, 2.8], "O32": [4.74, 3.23, 2.61], "O33": [8.25, 8.43, 8.92], "O34": [5.12, 7.76, 8.53], "O35": [9.58, 11.14, 10.25], "O36": [4.48, 2.45, 9.77], "O37": [12.39, 13.31, 2.86], "O38": [6.13, 3.93, 0.17], "O39": [0.68, 5.22, 2.01], "O40": [6.35, 1.45, 1.65], "O41": [8.4, 3.33, 1.28], "O42": [7.12, 8.16, 4.42], "O43": [5.22, 9.85, 6.03], "O44": [9.83, 8.31, 3.54], "O45": [2.27, 2.15, 4.55], "O46": [6.62, 10.97, 8.75], "O47": [-0.22, 1.33, 5.84], "O48": [4.57, 4.8, 8.81], "O49": [4.4, 1.14, 7.47], "O50": [8.0, 5.59, 8.46], "O51": [9.63, 3.23, 7.26], "O52": [2.21, 7.55, 1.83], "O53": [7.51, 9.99, 11.02], "O54": [2.61, 8.08, 7.53], "O55": [3.04, 5.38, 3.61], "O56": [10.24, 8.73, 0.45], "O57": [9.45, 5.47, 3.42], "O58": [0.33, 7.6, 9.86], "O59": [11.9, 8.99, 7.14], "O60": [0.78, 7.37, 4.32], "O61": [3.47, 3.27, 6.62], "O62": [6.75, 5.18, 2.92], "O63": [2.16, 5.92, 8.65], "Sr64": [9.96, 6.74, 9.65], "Sr65": [6.41, 1.33, 10.59], "Sr66": [4.73, 6.64, 2.34], "Sr67": [5.03, 4.28, 4.93], "Sr68": [2.3, 3.32, 2.38], "Sr69": [2.48, 8.97, 5.35], "Sr70": [6.99, 7.32, 6.85], "Sr71": [1.75, 6.1, 11.19], "Sr72": [6.67, 0.59, 6.54], "Sr73": [11.78, 9.18, 2.56], "Sr74": [-0.04, 9.91, 10.06], "Sr75": [8.47, 0.95, 3.17], "Sr76": [4.3, 10.08, 8.4], "Sr77": [3.23, 9.9, 1.84], "Sr78": [10.38, 2.11, 9.43], "Sr79": [2.38, 1.46, 10.65], "Sr80": [1.27, 4.2, 7.23], "Sr81": [10.74, 3.95, 1.96], "Sr82": [6.41, 7.42, 10.43], "Sr83": [8.27, 7.2, 2.15], "Sr84": [10.73, 6.7, 5.3], "Ti85": [4.41, 4.39, 10.7], "Ti86": [0.86, 7.32, 8.16], "Ti87": [8.32, 4.26, 11.03], "Ti88": [5.77, 9.5, 4.38], "Ti89": [11.96, 0.8, 1.38], "Ti90": [1.63, 6.36, 3.08], "Ti91": [0.91, 0.54, 7.72], "Ti92": [4.81, 1.26, 2.72], "Ti93": [3.47, 1.47, 5.9], "Ti94": [6.34, 10.05, 1.13], "Ti95": [9.3, 10.22, 0.55], "Ti96": [7.97, 4.0, 7.76], "Ti97": [8.2, 10.2, 9.12], "Ti98": [0.95, 0.9, 4.45], "Ti99": [10.62, 2.98, 5.68], "Ti100": [3.86, 6.63, 7.9], "Ti101": [8.18, 4.41, 4.14], "Ti102": [8.75, 9.27, 4.61], "Ti103": [10.47, 10.13, 6.71], "Ti104": [6.5, 3.46, 2.02], "Ti105": [4.69, 3.03, 8.06]}}, "gap_in_hse06_ev": 4.8, "gap_in_r2scan_ev": 3.48, "levels": [{"charges": "+2/+1", "above_valence_edge_in_hse06_ev": 1.58, "below_conduction_edge_in_hse06_ev": 3.22, "above_valence_edge_in_r2scan_ev": 0.64}, {"charges": "+1/0", "above_valence_edge_in_hse06_ev": 1.01, "below_conduction_edge_in_hse06_ev": 3.79, "above_valence_edge_in_r2scan_ev": 0.25}, {"charges": "+2/0", "above_valence_edge_in_hse06_ev": 1.29, "below_conduction_edge_in_hse06_ev": 3.5, "above_valence_edge_in_r2scan_ev": 0.44}], "vertical_levels": [{"from_charge": "+1", "to_charge": "0", "above_valence_edge_in_hse06_ev": 2.66, "below_conduction_edge_in_hse06_ev": 2.14}], "u_by_charge_in_hse06_ev": {"+1": -0.57}, "states_in_hse06": [{"charge": "+2", "unpaired_electrons": 0, "carriers": "bound", "lowest_of_the_charges_tried_at_fermi_levels": "below 1.29 eV", "correction_included_in_hse06_ev": 0.34, "new_bonds_between_anions": ["O12–O53 at 1.46 Å"], "trapped_pairs": [{"what": "two holes, in a new bond", "mainly_on": [{"atom": "O12", "bonds": "O at 1.46, Ti at 1.93, Sr at 2.68, Sr at 2.71 Å"}, {"atom": "O53", "bonds": "O at 1.46, Ti at 2.03, Sr at 2.73, Sr at 2.76 Å"}]}], "unpaired_electrons_tried_in_either_method": [0], "starts": {"HSE06": 2, "r²SCAN": 11}, "largest_force_ev_per_angstrom": 0.016, "relaxed_positions_of_atoms_that_moved_over_0.15_angstrom": {"O1": [6.27, 8.21, 1.17], "O2": [7.64, 10.53, 0.4], "O3": [11.69, 6.12, 7.68], "O4": [8.1, 3.18, 9.58], "O9": [4.2, 8.74, 3.87], "O12": [4.46, 9.59, 11.13], "O15": [0.96, 10.5, 0.95], "O16": [10.2, 4.26, 10.95], "O17": [11.32, -0.19, 7.83], "O18": [6.44, 3.03, 7.39], "O20": [9.24, 8.48, 5.91], "O24": [10.11, 0.22, 12.92], "O25": [9.0, 10.64, 7.38], "O26": [0.11, 1.67, 0.03], "O27": [7.53, 10.86, 4.49], "O29": [10.2, -0.92, 4.83], "O30": [4.75, 1.02, 4.65], "O31": [5.47, 10.62, 2.56], "O33": [8.28, 8.47, 9.21], "O41": [8.38, 3.36, 1.43], "O42": [7.06, 8.32, 4.26], "O43": [5.49, 9.79, 6.12], "O44": [9.16, 9.34, 2.66], "O46": [6.8, 11.01, 8.92], "O53": [4.72, 11.03, 11.12], "O56": [10.42, 8.8, 0.36], "O57": [9.4, 5.61, 3.58], "O59": [11.89, 8.69, 6.86], "O60": [0.59, 7.37, 4.21], "Sr65": [6.55, 1.44, 10.64], "Sr66": [4.66, 6.78, 2.31], "Sr67": [4.92, 4.4, 4.91], "Sr69": [2.29, 8.91, 5.41], "Sr73": [11.64, 9.32, 2.73], "Sr75": [8.41, 1.18, 3.04], "Sr77": [3.02, 9.94, 1.98], "Sr78": [10.49, 2.22, 9.44], "Sr81": [10.74, 4.07, 2.19], "Sr82": [6.4, 7.05, 10.32], "Sr84": [10.78, 6.59, 5.5], "Ti87": [8.45, 4.23, 11.16], "Ti94": [6.01, 9.95, 0.94], "Ti95": [9.48, 10.23, 0.59], "Ti97": [8.38, 10.22, 9.03], "Ti102": [8.65, 9.47, 4.4], "Ti103": [10.54, 9.89, 6.54]}}, {"charge": "+1", "unpaired_electrons": 1, "carriers": "bound", "correction_included_in_hse06_ev": 0.1, "atoms_with_most_spin": [{"atom": "O12", "spin": 0.91, "bonds": "Ti at 2.12, Sr at 2.70, Sr at 2.75 Å"}], "other_minima": [{"uncorrected_energy_over_this_in_hse06_ev": 0.07, "unpaired_electrons": 1}, {"uncorrected_energy_over_this_in_hse06_ev": 0.15, "unpaired_electrons": 1}, {"uncorrected_energy_over_this_in_hse06_ev": 0.38, "unpaired_electrons": 1}], "unpaired_electrons_tried_in_either_method": [1], "starts": {"HSE06": 6, "r²SCAN": 12}, "largest_force_ev_per_angstrom": 0.042, "relaxed_positions_of_atoms_that_moved_over_0.15_angstrom": {"O1": [6.17, 8.35, 1.16], "O12": [4.87, 10.82, 11.43], "O33": [8.14, 8.47, 9.08], "O53": [7.49, 10.39, 11.11], "O59": [11.79, 8.97, 7.28], "Sr82": [6.36, 7.18, 10.37], "Ti94": [6.51, 10.07, 1.27]}}, {"charge": "0", "unpaired_electrons": 0, "lowest_of_the_charges_tried_at_fermi_levels": "above 1.29 eV", "unpaired_electrons_tried_in_either_method": [0], "starts": {"HSE06": 2, "r²SCAN": 3}, "largest_force_ev_per_angstrom": 0.019}]}